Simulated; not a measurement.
{"formula": "Nb4Fe2C", "space_group": "Fd-3m", "property": "Bader charges", "method": {"name": "r²SCAN, with Bader's analysis of the density", "program": "our DFT code", "known_error": "In our tests on over 100 crystals, our DFT code's and VASP's mean charges of an element differed by 0.01 e in the median, and by about 0.3 e at most, in perchlorates, where our DFT code's match a calculation with all the electrons."}, "notes": ["Sites are numbered by element in the order of the structure's list, and are given only where an element's atoms differ by 0.05 e or more.", "A Bader charge is not an oxidation state: in a salt it's usually smaller, and in an alloy it also counts how the atoms share the space.", "Our own script averages the atoms' charges, and gives any maximum of the density on a bond between two like atoms of a non-metal or metalloid to those atoms.", "Electrons between the atoms, as in an electride, count as an atom's unless the density has a maximum there.", "The remaining notes are on the crystal's structure and ground state.", "r²SCAN puts the magnetic metals Cr, Fe and Co too low in energy beside many of their compounds, so one that has been made can seem unstable, most of all where that element is among its competing phases.", "r²SCAN can give a metal moments that are too large, or that the real one lacks, and can choose the wrong order."], "caution": "The crystal's structure or ground state is in some doubt; see the notes after the results.", "structure": {"origin_choice": 2, "cell": {"a": 11.762}, "sites": [["Nb", "16c", 0, 0, 0], ["Nb", "48f", 0.4402, 0.125, 0.125], ["Fe", "32e", 0.2068, 0.2068, 0.2068], ["C", "16d", 0.5, 0.5, 0.5]], "relaxed_in": "r²SCAN", "starting_structure": "a guess, made by putting other elements into another crystal's structure, and relaxing or resizing it with learned potentials"}, "values": {"mean_charges_e": {"Nb": 0.83, "Fe": -0.69, "C": -1.95}, "charges_of_unlike_sites_e": {"Nb1": 0.35, "Nb2": 0.99}, "mean_basin_volumes_Å3": {"Nb": 15.1, "Fe": 14.9, "C": 11.4}}, "ground_state": {"method": "r²SCAN", "program": "our DFT code", "energy_above_hull_meV_per_atom": 33, "magnetic_order": "antiferromagnetic"}, "notes_on_the_results": {"notes": ["The remaining notes are on the crystal's structure and ground state.", "In its magnetic order, a distortion strains the crystal by up to 0.3% and shifts atoms by up to 0.02 Å, which is averaged out in the structure that is given."]}, "run_times": {"this_property": ["Our DFT code, r²SCAN single point with Bader charges (56 atoms, 108 k-points, spin-polarised): 4.6 min on 16 vCPUs (Intel Xeon)."]}}